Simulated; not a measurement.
{"formula": "Mg3Rh4Bi", "space_group": "R-3m", "property": "optical response and colour of a metal", "method": {"name": "r²SCAN", "program": "dft", "known_error": "In our tests on 21 metals, its reflectance near 633 nm missed the measured one by 4 percentage points in the median, but by 19 to 28 in copper, TiN and AuAl₂, and in an earlier test by 38 in VN."}, "notes": ["The spectrum is that of independent particles, without local fields or spin–orbit coupling. The free electrons' damping isn't calculated, but taken as 0.1 eV. The transitions between bands are smeared by 0.1 eV, and their lifetimes, which would smooth peaks and dips, are left out.", "A reflectance is a flat surface's at normal incidence, and the colour is that of its mirror reflection in daylight. They and ε are means over polarisations. The film is free-standing and has that mean ε, and the sunlight is AM1.5G. The sphere is far smaller than the wavelength, and a value for a range is a mean over photon energy.", "The lowest plasmon is taken as the first energy at which ε₁ rises through zero with an ε₂ under 2, or under 5 if that zero is sharp. The strongest peak of energy loss can lie far higher. Over 8 eV ε₁ often grazes zero, so the plasmon can be many eV wide, and another zero could have counted. Its energy hasn't been tested against measurement."], "caution": "The crystal's structure or ground state is in some doubt; see the notes after the results.", "structure": {"cell": {"a": 4.46, "c": 21.844}, "sites": [["Mg", "3a", 0, 0, 0], ["Mg", "6c", 0, 0, 0.2557], ["Rh", "6c", 0, 0, 0.1255], ["Rh", "6c", 0, 0, 0.3761], ["Bi", "3b", 0, 0, 0.5]], "relaxed_in": "r²SCAN", "starting_structure": "a calculated one from the Alexandria database"}, "values": {"unscreened_plasma_energy_of_free_electrons_eV": 4.03, "least_unscreened_plasma_energy_over_polarisations_eV": 3.95, "polarisation_of_plasmon_and_onset": "none, as they are those of the mean ε", "lowest_plasmon_eV": 16.66, "interband_onset_eV": null, "reflectance_percent": {"450 nm": 53, "550 nm": 56, "633 nm": 54, "650 nm": 55}, "permittivity_at_633_nm": {"ε1": -0.59, "ε2": 20}, "interband_ε2": {"0.5 eV": 18, "0.75 eV": 27, "1 eV": 35, "1.25 eV": 31, "1.5 eV": 25, "2 eV": 20, "3 eV": 10, "5 eV": 7.7}, "plasmonic_quality_−ε1/ε2_at_633_nm": 0.03, "colour_CIELAB": {"L*": 79, "a*": -3, "b*": 3, "C*": 4}, "sunlight_absorbed_by_an_opaque_piece_percent": 43, "daylight_through_a_10_nm_film_percent": 23, "width_of_hyperbolic_range_eV": 0.0, "absorption_of_a_small_sphere_in_water_um2_per_um3": {"400 to 700 nm": 19, "700 to 1350 nm": 5.1}, "mean_interband_ε2_from_800_to_2500_nm": 28}, "ground_state": {"method": "r²SCAN", "program": "dft", "energy_above_hull_meV_per_atom": 18, "magnetic_order": "none"}, "notes_on_the_results": {"notes": ["The free electrons' plasma energy is 4.03 eV (4.0 across c and 4.2 along c). The mean ε₁ first rises through zero at 0.65 eV, but with an ε₂ of 28 that is too damped to count as a plasmon. The lowest zero that is sharp, or has little loss, is the plasmon at 16.66 eV.", "Up to 8 eV, the mean ε₂ of the transitions between bands has local peaks of 35 at 1.0 eV and 10 at 4.6 eV. It is already over 1 at 0.3 eV, the lowest energy that is looked at, so no onset is given. A clear window, in which it stays under 1 just above the plasmon, is looked for only where the plasmon lies under 5 eV.", "At 633 nm, by axis, ε is −1.1 + 19i across c and 0.34 + 22i along c.", "Between 0.5 and 5 eV, a small sphere of it in water absorbs with its most prominent peak at 3.39 eV, where its cross-section for each volume is 46 μm² per μm³ and ε is −1.2 + 6.9i. By 5 eV that cross-section has risen further, to 58. The sphere's plasmon needs ε₁ near −3.5 and a small ε₂.", "From 6.58 eV to 7.25 eV, ε₁ is negative for one polarisation and positive for another, and that is the widest of several such stretches. But to count as hyperbolic it has to be larger in size than ε₂ in both, and no such range is 0.05 eV wide. Within that stretch it comes nearest at 6.96 eV, where ε is 0.95 + 4.8i across c and −0.25 + 4.7i along c.", "The remaining notes are on the crystal's structure and ground state.", "The crystal lies 18 meV per atom above another structure of this formula, one from our own calculations in space group Im-3m."]}, "run_times": {"this_property": ["r²SCAN single point with independent-particle optics (8 atoms, 500 k-points, 59 empty bands): 20 min on 4 vCPUs (AMD EPYC)."]}}